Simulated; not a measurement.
{"property": "core-level binding energies and their shifts (XPS)", "surface": "β-Si₃N₄(0001) with 6.0 NH₂ and 6.0 NH per nm²", "species": "HCl (hydrogen chloride), after a reaction on the surface. It is split into Cl (with no bond to the surface) and H (bonded to the surface's N). Within the adsorbate 1 Cl–H bond opened.", "structure_from": "r²SCAN+rVV10 in our DFT code relaxed it, after a search with a learned potential. That search was for the whole adsorbate and met this product on the way, so other products may lie lower, and the barrier to it wasn't calculated. In that functional it lies at -1.07 eV from the clean slab and the free adsorbate.", "series": ["Core levels of the products of the adsorption of the hydrides of Si, P, S and Cl on β-Si₃N₄(0001) with 6.0 NH₂ and 6.0 NH per nm², changing the element", "Core levels of the products of the adsorption of the hydrogen halides on β-Si₃N₄(0001) with 6.0 NH₂ and 6.0 NH per nm², changing the halogen", "Core levels of the products of the adsorption of chlorinating gases on β-Si₃N₄(0001) with 6.0 NH₂ and 6.0 NH per nm², changing the gas", "Core levels of the products of the adsorption of HCl on NHx-ended nitrides, changing the nitride", "Core levels of the products of the adsorption of HCl on NHx-ended silicon nitride, changing its form and face", "Core levels of the products of the adsorption of HCl on the metals, nitrides and oxides that meet in selective deposition, changing the surface", "Core levels of the products of the adsorption of HCl on β-Si₃N₄(0001), changing how the surface is ended"], "slab": "The slab was cut from the bulk crystal, with five atomic planes. Its lowest layers are held at the bulk's places, and their cut bonds are capped with H. Its top was annealed with the learned potential PET-MAD-S 1.6, and r²SCAN+rVV10 then chose among several forms. Here its cell has 45 Si, 69 N, 46 H and Cl in all, on 1.50 nm², which makes 0.67 of the added species per nm². The crystal's own narrow channels run straight through the slab, to its held back.", "definition": "A binding energy is the energy that takes one electron out of that atom's core shell, with the other electrons relaxed and the nuclei held, as in the main line of an X-ray photoelectron spectrum (XPS). It counts from the clean face's vacuum level, with the substrate's own lines held where they are on the clean face, as spectra are aligned in practice. A measured spectrum counts from the sample's Fermi level, and so lies several eV lower, so it's the distances between the lines here, the substrate's included, that compare with one. A shift is this line less the other, so that a positive one is a higher binding energy. Its initial-state part is the change in the depth of the shell's Kohn–Sham level without a hole, and its final-state part is the rest, which is negative where the hole is better screened. Satellites, multiplets and vibrations are left out.", "method": "Plane-wave PAW DFT in VASP 6.6.1, in r²SCAN, HSE06 and PBEsol, all on that one structure, with a cutoff of 450 eV, real-space projectors, Gaussian smearing of 0.05 eV, the Γ point, and the Coulomb kernel cut off across the vacuum. The PAW files are Si_GW, N_GW, H and Cl_GW. Each energy is the difference of two self-consistent total energies, with and without the hole (ΔSCF). The hole is spherical and has no spin, and the rest of the core is frozen. The runs have no spin. The electron leaves the slab. Our own classical correction turns the thin slab, with a hole in every cell, into a thick solid with one hole. It treats the hole as a charge in a layered dielectric (after Komsa and Pasquarello, Phys. Rev. Lett. 110, 095505, 2013), whose permittivity is the slab's own answer to a field in r²SCAN. With a hole the bands' fillings are held, with few or no empty bands, so VASP's warnings of too few bands and of their order are expected. The energy is minimised until a step gains under 3 meV, or for at most 16 steps (twice, if those still gain over 30), in PBEsol from the ground state's orbitals, and then in each other functional from the last one's. That aims at the state which grows out of the ground state, though where the hole pulls an empty level down, electrons can drift into it. Charges are Bader's, from critic2, and count the hole's own. They're only a rough guide to a shift, since a hole makes its atom's basin swell, and the border between two atoms of one element moves easily. So a species' gain of Bader electrons overstates what the hole draws from the slab, most of all where its atom is bonded to the surface. A bond here is a distance within about 0.4 Å of the sum of two covalent radii.", "scale": "The calculation gives only differences, so each functional is made to match one measured line of each element, which no shift depends on: Cl 2p3/2 at 207.39 eV in HCl gas (as given by Beach, 1985); N 1s at 405.52 eV in NH3 gas (as given by Jana and Herbert, 2023); Si 2p3/2 at 107.1 eV in SiH4 gas (our estimate from the 107.3 eV that Ozaki et al., 2016 give for Si 2p, which we take for the doublet's centre).", "known_errors": "Our lab check was on OH, water and small molecules on oxides, half of them on TiO₂. r²SCAN missed 14 measured shifts between two lines of one element in one sample by 0.30 eV on average, or 11% of their mean size (HSE06 by 0.31 eV and PBEsol by 0.29 eV), and by 1.1 at most, and had the right sign in 14 of the 14 of 0.2 eV or more. It missed 4 distances between lines of unlike elements by 0.34 eV on average, or 0.16% (HSE06 by 0.26 eV and PBEsol by 0.53 eV), and by 0.5 at most. That met our own marks. It had no case like this one, with such a species on this sort of substrate, so these values' errors may be larger. On the molecules by which we chose the PAW files, r²SCAN's shifts differed on average from those of all-electron PySCF, whose whole core relaxes, by 0.09 eV for Cl (3%; 7 molecules; 0.03 eV in the final-state part alone), 0.04 eV for N (1%; 8 molecules; 0.02 eV in the final-state part alone) and 0.18 eV for Si (7%; 6 molecules; 0.11 eV in the final-state part alone). In tests on a few insulators and semiconductors, a line moved by 0.03 eV on average and 0.16 at most with the holes twice as far apart, at the same coverage (21 holes, in PBEsol); by 0.03 eV on average and 0.10 at most with a thicker slab (9 holes, in PBEsol); by 0.01 eV on average and 0.08 at most with a finer k-mesh (15 holes, in PBEsol); by 0.03 eV on average and 0.13 at most with a cutoff of 600 eV and exact projectors (9 holes, in r²SCAN). Between our thin slabs of one compound, the distance of the substrate's own lines from each other varies by up to about 0.4 eV (0.7 in SrTiO₃). No shift of a surface species from a free molecule was checked against measurements, and such a one also has the error of the face's vacuum level. The lines are for this coverage, and include the field of the species in the other cells. In three PBEsol tests outside metals, a quarter of the coverage moved a line by 0.14 to 0.37 eV, or 14 to 27% of the species' change to the vacuum level. A line also depends on its structure: bonds 0.02 Å shorter moved one molecule's Hf 4f by 0.22 eV.", "substrate": {"about": "Its own lines are of a hole on one atom near the clean slab's middle, which is only 4 Å under its outermost atoms, moved by their initial-state shifts to the mean of that element's atoms there.", "binding_energy_eV": {"Si 2p3/2": {"r²SCAN": 104.67, "HSE06": 104.68, "PBEsol": 104.55}, "N 1s": {"r²SCAN": 400.42, "HSE06": 400.44, "PBEsol": 400.55}}, "standard_deviation_of_those_atoms'_levels_in_r²SCAN_eV": {"Si": 0.05, "N": 0.1}, "electronic_permittivity_in_the_slab's_middle_in_r²SCAN": 4.1, "change_of_the_vacuum_level_from_the_clean_face's_in_r²SCAN_eV": 0.83}, "lines": [{"line": "Cl 2p3/2", "atom": "Cl1", "which_is": "Cl (which has no bond to the surface)", "atoms_like_it_with_itself": 1, "hydrogen_bonds": ["accepted from N, 2.59 Å from the H", "accepted from N, 2.53 Å from the H", "accepted from N, 2.36 Å from the H", "accepted from N, 1.93 Å from the H", "accepted from N, 2.40 Å from the H"], "height_over_the_clean_face's_outermost_heavy_atom_ang": 1.2, "binding_energy_eV": {"r²SCAN": 201.35, "HSE06": 201.27, "PBEsol": 201.48}, "shifts": [{"from": "free HCl's Cl bonded to H", "eV": {"r²SCAN": -6.04, "HSE06": -6.12, "PBEsol": -5.91}, "initial-state_part_in_r²SCAN_eV": -3.55, "final-state_part_in_r²SCAN_eV": -2.49}], "in_r²SCAN": {"bader_charge_without_and_with_the_hole_e": [-0.78, 0.02], "species'_gain_of_bader_electrons_with_the_hole": 0.2, "correction_for_the_hole's_images_already_included_eV": 2.22}}, {"line": "N 1s", "atom": "N2", "which_is": "surface N bonded to 3 H and Si", "atoms_like_it_with_itself": 1, "bond_lengths_ang": {"H": [1.02, 1.03, 1.07], "Si": [1.84]}, "hydrogen_bonds": ["donated to N, 2.10 Å from the H", "donated to Cl, 1.93 Å from the H"], "height_over_the_clean_face's_outermost_heavy_atom_ang": 0.0, "binding_energy_eV": {"r²SCAN": 404.67, "HSE06": 404.71, "PBEsol": 404.54}, "shifts": [{"from": "the substrate's own line", "eV": {"r²SCAN": 4.25, "HSE06": 4.27, "PBEsol": 3.99}, "initial-state_part_in_r²SCAN_eV": 3.2, "final-state_part_in_r²SCAN_eV": 1.05}], "in_r²SCAN": {"bader_charge_without_and_with_the_hole_e": [-1.5, -1.43], "correction_for_the_hole's_images_already_included_eV": 2.06}}], "agreement_of_the_functionals": {"shifts_whose_sign_they_agree_on": 2, "shifts_whose_sign_they_disagree_on": 0, "their_mean_span": "0.24 eV, or 5% of the shifts' mean size"}, "clean_face's_top_atoms'_binding_energies_in_r²SCAN_eV": ["N bonded to 2 H and Si, 0.0 Å deep: 402.16", "N bonded to H and 2 Si, 1.5 Å deep: 400.95", "N bonded to 3 Si, 1.2 Å deep: 400.59", "N bonded to 3 Si, 2.9 Å deep: 400.64"], "structure": {"about": "In Å, with z along the outward normal. The atoms with lines are numbered, and the rest of the species and the slab's nearest atoms follow.", "cell_ang": [[13.158, 0.0, 0.0], [-6.579, 11.395, 0.0], [0.0, 0.0, 20.0]], "atoms": ["Cl1 0.00 0.00 0.00", "N2 0.24 -2.73 -1.14", "H 0.08 -3.37 -0.37", "H 1.24 -2.64 -1.32", "H -0.03 -1.76 -0.79", "Si -0.51 -3.44 -2.66", "H -1.71 1.51 -0.60", "H 2.10 1.00 -0.56", "H -1.67 -0.59 -1.81", "H 1.64 -0.61 -1.91", "N 0.19 -4.98 -2.66", "H 0.11 2.02 -1.84", "N 2.04 -1.21 -2.63", "N -2.17 -3.61 -2.38", "N 0.05 -2.61 -4.04", "H -0.26 -5.62 -2.00", "H 1.68 -5.47 -0.95", "N -2.62 1.63 -1.03", "N 2.59 1.76 -1.03", "H -3.12 0.76 -0.91", "N -2.15 -0.91 -2.65", "Si 1.06 -1.19 -4.04", "H 2.01 2.58 -0.96"]}, "run_times": ["the ground state of a slab in VASP, in PBEsol and then r²SCAN and then HSE06, with its answer to a field (161 atoms): 1,367 s on 16 vCPUs (AMD EPYC).", "a core hole of a slab in VASP, in PBEsol and then r²SCAN and then HSE06, 2 runs (161 atoms): 717 to 826 s each on 16 vCPUs (AMD EPYC)."]}